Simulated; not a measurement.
{"formula": "Sc4C5", "space_group": "Pbam", "property": "surface energy and work function", "of": {"face": "(0 1 0)", "terminations": ["C, with Sc at 0.48 Å, C at 0.93 Å and C at 1.30 Å beneath it as cut", "Sc, with C at 0.48 Å and Sc at 0.96 Å beneath it as cut"]}, "method": {"name": "r²SCAN on a slab", "program": "dft", "known_error": "In our r²SCAN tests, work functions were 0.2 eV too low on average and up to 0.7 (37 faces of 16 crystals), and five elements' mean surface energies within 21% of measurement; compounds' are untested."}, "notes": ["The surface stress is rough: in our test on one face of a metal, it went from 0.8 to 1.9 N/m with the mesh and the thickness.", "The cut breaks 29.0 Sc–Sc (3.19 to 3.52 Å) and 19.3 Sc–C (2.21 to 2.48 Å) bonds per nm², for the two new faces together.", "The slab's two sides differ, so its energy and stress are their means, and any pair of numbers is in the order of the terminations.", "The slab is bare and stoichiometric. A learned potential (PET-OMat) chose its cut and starting positions, from which r²SCAN relaxed it, with its middle held. A reconstruction may have been missed, and no other thickness was tried."], "structure": {"cell": {"a": 6.122, "b": 11.16, "c": 3.383}, "sites": [["Sc", "4g", 0.1048, 0.1937, 0], ["Sc", "4h", 0.2402, 0.9569, 0.5], ["C", "2a", 0, 0, 0], ["C", "4h", 0.096, 0.6502, 0.5], ["C", "4h", 0.1417, 0.7664, 0.5]], "relaxed_in": "r²SCAN", "starting_structure": "a calculated one from the Open Quantum Materials Database", "slab": {"atoms": 18, "thickness_A": 11.2, "surface_cell": {"a": 3.38, "b": 6.12, "gamma": 90.0}}}, "values": {"mean_surface_energy_J_per_m2": 2.0, "work_function_eV": [3.78, 3.24], "mean_tensile_surface_stress_averaged_over_directions_N_per_m": 0.6, "outer_atoms_move_out_from_slab_middle_A": [{"C": 0.06}, {"Sc": -0.12}]}, "ground_state": {"method": "r²SCAN", "program": "dft", "energy_above_hull_meV_per_atom": 19, "magnetic_order": "none"}, "run_times": {"this_property": ["The learned potential PET-OMat, first guess at the structure, which DFT may not use (18 atoms): 13 s on 4 vCPUs (Intel Xeon).", "The learned potential PET-OMat, screening and relaxations of candidate slabs, 4 runs: from 62 s (at most 112 atoms, 1 face) to 7.6 min (at most 200 atoms, 1 face) on 16 vCPUs, summing to 18 min.", "r²SCAN relaxation in a fixed cell (90 atoms, 16 k-points, cell with vacuum, 6 steps): 7 s on one H100 GPU.", "r²SCAN relaxation in a fixed cell, 2 runs (cell with vacuum): 22 s (18 atoms, 66 k-points, 7 steps) and 80 s (36 atoms, 44 k-points, 6 steps) on 16 vCPUs (Intel Xeon).", "r²SCAN single point, 6 runs: from 21 s (18 atoms, 144 k-points, cell with vacuum) to 3.7 min (90 atoms, 30 k-points, cell with vacuum) on 16 vCPUs, summing to 6.4 min.", "Together these used 6.9 vCPU-hours and 7 s of an H100.", "These runs were for 3 cuts of its faces together."]}}